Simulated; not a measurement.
{"formula": "WCo3", "space_group": "P6_3/mmc", "property": "altermagnetism and spin splitting", "method": {"name": "r²SCAN", "program": "dft", "known_error": "Its classing of a given order agreed with a second analysis for all 137 antiferromagnets in our tests, so it is as sure as the calculated order and structure."}, "notes": ["The values leave out spin–orbit coupling.", "The remaining notes are on the crystal's structure and ground state.", "r²SCAN puts the magnetic metals Cr, Fe and Co too low in energy beside many of their compounds, so one that has been made can seem unstable, most of all where that element is among its competing phases.", "A non-collinear magnetic order, of which none was calculated, may be lower.", "r²SCAN can give a metal moments that are too large, or that the real one lacks, and can choose the wrong order."], "caution": "The crystal's structure or ground state is in some doubt; see the notes after the results.", "structure": {"cell": {"a": 5.071, "c": 4.131}, "sites": [["W", "2c", "1/3", "2/3", 0.25], ["Co", "6h", 0.8373, 0.6746, 0.25]], "relaxed_in": "r²SCAN", "starting_structure": "a measured one from the Crystallography Open Database"}, "values": {"is_altermagnet": false, "largest_spin_moment_within_a_sphere_μB": 1.13}, "ground_state": {"method": "r²SCAN", "program": "dft", "energy_above_hull_meV_per_atom": 88, "magnetic_order": "antiferromagnetic"}, "notes_on_the_results": {"notes": ["In the calculated order, spins are parallel out to 2.51 Å, and opposed in 2/3 of the Co–Co pairs at 2.60 Å and in none at 3.53 Å. The real crystal's pattern can be another.", "It isn't an altermagnet, since a translation takes one spin's atoms to the other's, which makes the two spins' bands the same at every k-point. None of the orders that were searched is one.", "The remaining notes are on the crystal's structure and ground state.", "Learned potentials relaxed some other structures of this formula and put them higher, and DFT didn't calculate them, so one may still be lower.", "In its magnetic order, a distortion strains the crystal by up to 0.6% and shifts atoms by up to 0.01 Å, which is averaged out in the structure that is given."]}}